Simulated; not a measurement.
{"formula": "Rb2CoBr4", "space_group": "Pnma", "property": "refractive index and optical absorption", "method": {"name": "r²SCAN+U+rVV10 by independent particles, moved to HSE06's gap, without excitons, local fields, phonons or spin–orbit coupling", "program": "dft", "known_error": "We have no test on magnets, and in our tests on 54 other crystals with direct gaps over 1.2 eV, it missed the refractive index measured below the gap by 3% on average."}, "notes": ["In a magnet one shift for all transitions is crude, and those within an ion's own shell, which colour many such crystals, are missing.", "The onsets share the error of HSE06's gap. In our tests on 44 magnetic insulators of 3d metals, HSE06 missed the measured gap, mostly an edge of absorption, by 0.7 eV on average, and was usually too wide.", "The remaining notes are on the crystal's structure and ground state.", "In our tests on five chlorides and bromides, the gap in r²SCAN with a U was up to 1.5 eV too narrow.", "r²SCAN+U+rVV10 can choose the wrong magnetic order, or give one to a crystal that really has none."], "caution": "Some of these results are doubtful; see the notes after them.", "structure": {"cell": {"a": 9.687, "b": 7.48, "c": 13.16}, "sites": [["Rb", "4c", 0.0201, 0.25, 0.1704], ["Rb", "4c", 0.3766, 0.25, 0.9149], ["Co", "4c", 0.2744, 0.25, 0.5753], ["Br", "4c", 0.0217, 0.25, 0.9076], ["Br", "4c", 0.184, 0.25, 0.4046], ["Br", "8d", 0.1751, 0.508, 0.6544]], "relaxed_in": "r²SCAN+U+rVV10 (U = 2.3 eV on Co)", "starting_structure": "a calculated one from the Materials Project"}, "values": {"refractive_index_at_long_wavelengths": 1.71, "electronic_permittivity": 2.93, "refractive_index_at_589_nm": 1.74, "refractive_index_at_589_nm_by_polarisation": {"along a": 1.75, "along b": 1.75, "along c": 1.73}, "birefringence_at_long_wavelengths": 0.019, "birefringence_at_589_nm": 0.02, "abbe_number": 31, "onset_of_direct_absorption_at_1_per_μm_eV": 4.26, "onset_above_band_gap_eV": 0.08, "onset_of_direct_absorption_at_10_per_μm_eV": 4.39, "direct_absorption_at_589_nm_per_μm": 0, "efficiency_of_an_ideal_solar_cell_0.5_μm_thick_by_direct_absorption_percent": 0.0}, "ground_state": {"method": "r²SCAN+U+rVV10", "program": "dft", "energy_above_hull_meV_per_atom": 0, "magnetic_order": "antiferromagnetic"}, "notes_on_the_results": {"notes": ["Every transition is moved up by 0.94 eV, which makes the least direct gap 4.19 eV, as in HSE06. That is also its band gap, to within 0.02 eV.", "The transition across r²SCAN+U+rVV10's least direct gap is weak: its Kane energy 2|p|²/m is 0.02 eV, as a mean over polarisations (0.01 along a, 0.01 along b and 0.03 along c). Several states lie at each end, and the Kane energy is summed over those at one end. The first transition at that point whose mean Kane energy is 1 eV or more lies 1.95 eV higher.", "Some polarisation reaches 1 per μm at 4.23 eV, and at 4.32 eV all of them do, a spread of 0.09 eV. By axis, it is first reached at 4.32 eV along a, 4.27 eV along b and 4.23 eV along c.", "Up to 11 eV, the mean ε₂, smoothed, has peaks of 0.87 at 4.5 eV, 1.0 at 6.4 eV, 2.5 at 7.5 eV and 4.4 at 9.6 eV.", "The order of its spins splits polarisations that the given structure makes alike, so the spread of the onsets is unsure, and the birefringence may owe something to that order."]}, "run_times": {"this_property": ["HSE06 single point with band energies (56 atoms, 2 k-points, bands at 2 k-points, spin-polarised): 1.8 min on 32 vCPUs (AMD EPYC).", "r²SCAN+U+rVV10 single point with independent-particle optics (56 atoms, 24 k-points, 364 empty bands, spin-polarised): 1.8 h on 32 vCPUs (AMD EPYC).", "r²SCAN+U+rVV10 single point with independent-particle optics (56 atoms, 24 k-points, 1 k-point for the optics, 170 empty bands, spin-polarised): 11 min on 16 vCPUs (AMD EPYC).", "Together these used 60 vCPU-hours."]}}